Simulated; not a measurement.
{"formula": "Rb3CaHg2F9", "space_group": "P-3m1", "property": "relaxed structure and formation energy", "method": {"name": "r²SCAN", "program": "dft", "known_error": "On oxides and halides in our tests, it missed measured formation enthalpies by 0.07 eV per atom and volumes by 1% on average. Its competing phases and elements may have used any of our builds. Put on one zero, their energies agreed within 0.13 meV per atom in nine of ten, but about one magnetic run in fifty ended in another state."}, "notes": ["A learned potential took the relaxation's first steps, and DFT finished it. No distortion of lower symmetry was looked for, except any that an order of spins or orbitals brings, so the crystal may be unstable against one.", "The values with spin–orbit coupling rest on a further run, with no atom moved. All the others leave it out.", "The hull is built from a list of measured and predicted phases of these elements, in the same method. Most of those were relaxed by a learned potential and then loosely by DFT, which in a few left the potential's cell as it was.", "A label such as Rb1 counts that element's sites, in the structure's order.", "The formation energy is relative to bcc Rb, fcc Ca, solid Hg and F₂ molecules.", "Our list of phases has no other structure of this formula, so none was compared.", "The gap of a halide in r²SCAN is typically 25 to 35% too narrow, by our tests.", "With spin–orbit coupling a gap in r²SCAN is usually too narrow, so it needn't be nearer the real one than the gap without."], "values": {"formation_energy_eV_per_atom": -2.682, "energy_above_hull_meV_per_atom": 8, "cohesive_energy_eV_per_atom": 3.56, "band_gap_eV": 2.69, "gap_is_direct": true, "least_direct_gap_eV": 2.69, "density_g_per_cm3": 5.24, "volume_Å3_per_atom": 18.34, "magnetic_order": "none", "formation_energy_with_spin_orbit_eV_per_atom": -2.674, "band_gap_with_spin_orbit_eV": 2.57, "least_direct_gap_with_spin_orbit_eV": 2.57, "dimensions_of_bonding": 3, "is_polar": false, "nearest_neighbours_Å": {"Ca–F": 2.21, "Hg–F": 2.27, "Rb–F": 3.12}, "neighbours": {"Rb1": "12 F (6 at 3.18 and 6 at 3.19 Å) [RbF₁₂ cuboctahedron]", "Rb2": "12 F (3 at 3.12, 6 at 3.19 and 3 at 3.27 Å) [RbF₁₂ cuboctahedron]", "Ca": "6 F at 2.21 Å [CaF₆ octahedron]", "Hg": "6 F (3 at 2.27 and 3 at 2.28 Å) [HgF₆ octahedron]", "F1": "2 Hg at 2.28 Å (180° apart) and 4 Rb (2 at 3.12 and 2 at 3.19 Å)", "F2": "1 Ca at 2.21 Å, 1 Hg at 2.27 Å and 4 Rb (1 at 3.18, 2 at 3.19 and 1 at 3.27 Å)"}, "shortest_distances_of_other_pairs_Å": {"Rb–Hg": 3.86, "Rb–Ca": 3.91}, "lowest_mixture_of_other_formulas": [{"formula": "RbHgF3", "space_group": "Pnma", "share_of_atoms": 0.667, "formation_energy_eV_per_atom": -2.174, "structure_is_by_analogy": true}, {"formula": "RbCaF3", "space_group": "Pm-3m", "share_of_atoms": 0.333, "formation_energy_eV_per_atom": -3.72, "structure_is_from": "the Materials Project"}], "energy_above_that_mixture_meV_per_atom": 8}, "structure": {"cell": {"a": 6.377, "c": 7.811}, "sites": [["Rb", "1a", 0, 0, 0], ["Rb", "2d", "1/3", "2/3", 0.3217], ["Ca", "1b", 0, 0, 0.5], ["Hg", "2d", "1/3", "2/3", 0.8271], ["F", "3e", 0.5, 0, 0], ["F", "6i", 0.163, 0.837, 0.6644]], "relaxed_in": "r²SCAN", "before_relaxation": {"source": "a calculated one from the Alexandria database", "space_group": "P-3m1", "cell": {"a": 6.483, "c": 7.947}, "sites": [["Rb", "1a", 0, 0, 0], ["Rb", "2d", "1/3", "2/3", 0.3209], ["Ca", "1b", 0, 0, 0.5], ["Hg", "2d", "1/3", "2/3", 0.8263], ["F", "3e", 0.5, 0, 0], ["F", "6i", 0.1626, 0.8374, 0.6639]]}}, "notes_on_the_results": {"notes": ["Through its 6 F, Ca shares corners with 6 Hg. Through its 6 F, Hg shares corners with 3 Ca and 3 Hg (Hg–F–Hg 180°). That count leaves out Rb.", "The RbHgF₃ in the mixture lies 11 meV per atom below a measured form, which is in space group Pm-3m (COD 1527534).", "No moments survive from a start with parallel spins.", "The band gap is direct, at Γ. The valence bands are as high at L, to within 0.01 eV."]}, "run_times": {"relaxation_and_ground_state": ["The learned potential PET-MAD, first guess at the structure, which DFT may not use (15 atoms): 14 s on 4 vCPUs (AMD EPYC).", "r²SCAN single point, 3 runs (15 atoms): from 5 s (18 k-points) to 17 s (36 k-points, spin-polarised) on 4 vCPUs (Intel Xeon), summing to 36 s.", "r²SCAN relaxation (15 atoms, 36 k-points, 5 steps): 21 s on 4 vCPUs (Intel Xeon).", "r²SCAN single point with band energies (15 atoms, 36 k-points, bands at 64 k-points): 5 s on 16 vCPUs (AMD EPYC).", "r²SCAN single point with band energies (15 atoms, 36 k-points, bands at 38 k-points): 17 s on 4 vCPUs (Intel Xeon).", "r²SCAN+SOC single point with band energies, 2 runs (15 atoms, 18 k-points): 5 s (with a search for the band edges over many further k-points) and 13 s (bands at 8 k-points) on 16 vCPUs.", "Together these used 12 vCPU-minutes."]}}